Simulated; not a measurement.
{"material": "ZrO2 with Ge on 12.5% of the cation sites, with the dopants in quasi-random arrangement 2, stress-free", "series": ["ZrO2 with 4 Ge on cation sites, in a cell of 32 formula units, stress-free: the dopants' arrangement changes", "ZrO2 with 4 X on cation sites, in a cell of 32 formula units, with the dopants in quasi-random arrangement 2, stress-free: the element X changes", "ZrO2 with n Ge on cation sites, in a cell of 32 formula units, with the dopants in quasi-random arrangement 2, stress-free: the number n changes"], "method": "Plane-wave PAW DFT in our DFT code, with static nuclei, in a neutral periodic cell of 32 formula units, Zr28Ge4O64. Structures were searched with the learned potential PET-MAD, which also proposed the steps, and relaxed on r²SCAN+rVV10's forces at the k-point (¼, ¼, ¼). Values in r²SCAN, PBEsol and LDA are each relaxed again in that functional, on its own lattice, and HSE06's are single points on the r²SCAN+rVV10 structures. Energies, gaps and charges are taken on four k-points that include Γ, after a search for lower electronic states, which also tries spin in the main method, and in the others if the gap is narrow. A gap is between the last filled and the first empty level there, a defect's included. The smooth cutoff is centred at 570 eV, or 510 eV in HSE06. The cell's edges are free and its angles held, but for the monoclinic phase's own. The polar phase's long axis is a, its polar and spacer layers alternate along b, and its polar axis is c. Space groups are those of the pure oxides. Each phase was tested for a plateau by relaxing its atoms further, towards 0.001 eV/Å, and then its cell if they moved, and any fall of over 0.5 meV per formula unit was kept. The cations are in one fixed quasi-random arrangement. Coordinations are Hoppe's effective ones, with their weighted bond lengths. The search for the tetragonal phase leans against forms in which Hf and Zr lose their eighth bond, and of two searches for a sevenfold phase, one that keeps it whole is preferred to one that half collapses. Two cells' levels are lined up by the mean electrostatic potential at their O atoms. There is no vibrational, surface or interface energy.", "known_errors": ["The checks against measurements give mean differences, for r²SCAN+rVV10 unless another method is named. Our marks were set beforehand. A value's is in brackets, and changes between compositions or stresses have to be within 50% of their size, with 80% going the right way.", "The polar phase's lattice constants, against measured ones of HfO2 with Ce, Y or Zr and of ZrO2: 0.6% off on 16 values (mark 1%). This met our marks.", "The HSE06 gap, against a film of Hf0.5Zr0.5O2: 6% too high on 1 value (mark 10%). This met our marks.", "The tetragonal phase's energy over the monoclinic's at 0 K, against the heats of that change in hot HfO2 and ZrO2: 28% too high on 2 values (mark 30%); the change is 98% off. This missed our marks.", "Whether the dopants with which one lab found a high remanent polarisation (Y, La, Sr, Ba, Nd, Sm and Er) favour polar over monoclinic HfO2, at 6.25%, more than those with a low one (Al, Ga, In, Mg, Co and Ni): 42 of 42 pairs go the right way. This met our marks. The order within either group wasn't tested.", "Which way HfO2's phases move with more Y, Sr, Ba, Mg or Ce, against experiment: 5 of 6 go the right way. This met our marks. The wrong one is Mg's.", "Other dopants weren't checked, nor the effects of vacancies or strain.", "VASP's r²SCAN+rVV10 differs by 6% on 23 energies (of 36 meV per formula unit on average).", "In undoped crystals, on 33 energies (of 47 meV per formula unit on average), the differences from the RPA are 6% for r²SCAN+rVV10, 33% for r²SCAN, 13% for PBEsol, 35% for LDA and 50% for HSE06.", "A doped cell's stress-free phases are searched twice, the second time harder. So a lower form may remain.", "Another quasi-random arrangement of the dopants changed 84 energies between phases by 24% on average, and 28 meV per formula unit at most."], "energy_over_the_monoclinic_phase_meV_per_formula_unit": {"antipolar orthorhombic (Pbca)": {"r²SCAN+rVV10": 68.5, "r²SCAN": 88.0, "PBEsol": 80.5, "LDA": 63.1, "HSE06": 104.6, "methods_agree_on_the_sign": "yes"}, "tetragonal (P4₂/nmc)": {"r²SCAN+rVV10": -6.3, "r²SCAN": 11.4, "PBEsol": 12.3, "LDA": -13.5, "HSE06": 25.4, "methods_agree_on_the_sign": "no"}}, "lowest_of_these": {"r²SCAN+rVV10": "tetragonal", "r²SCAN": "monoclinic", "PBEsol": "monoclinic", "LDA": "tetragonal", "HSE06": "monoclinic"}, "phases": {"polar orthorhombic (Pca2₁)": {"search": "PET-MAD relaxed 27 starts, of which 0 kept this phase, and r²SCAN+rVV10 refined 2.", "not_found": "In r²SCAN+rVV10 it relaxed to a structure nearer to the tetragonal phase. It ended 0.23 Å rms from the pure tetragonal phase, with 0 atoms over 0.7 Å from its sites, and 10% of the way to the polar phase. That end lies at -6.3 meV per formula unit from the monoclinic phase."}, "monoclinic (P2₁/c)": {"search": "PET-MAD relaxed 51 starts, of which 51 kept this phase, and r²SCAN+rVV10 refined 2.", "r²SCAN+rVV10": {"a_b_c_A": [5.363, 5.106, 5.095], "angles_deg": [90.0, 90.0, 98.1], "volume_per_cation_site_A3": 34.53, "by_element": {"Ge": {"coordination": 5.4, "bond_A": 1.903, "bader_charge_e": 2.52}, "Zr": {"coordination": 6.4, "bond_A": 2.124, "bader_charge_e": 2.68}, "O": {"coordination": 3.1, "bond_A": 2.088, "bader_charge_e": -1.33}}}, "r²SCAN": {"a_b_c_A": [5.379, 5.119, 5.109], "angles_deg": [90.0, 90.0, 98.2]}, "PBEsol": {"a_b_c_A": [5.345, 5.1, 5.106], "angles_deg": [90.0, 90.0, 98.6]}, "LDA": {"a_b_c_A": [5.298, 5.063, 5.068], "angles_deg": [90.0, 90.0, 98.5]}, "gap_eV": {"r²SCAN+rVV10": 4.22, "r²SCAN": 4.22, "PBEsol": 3.55, "LDA": 3.57, "HSE06": 5.36}}, "antipolar orthorhombic (Pbca)": {"search": "PET-MAD relaxed 67 starts, of which 67 kept this phase, and r²SCAN+rVV10 refined 8.", "r²SCAN+rVV10": {"a_b_c_A": [5.2, 5.03, 5.066], "volume_per_cation_site_A3": 33.13, "by_element": {"Ge": {"coordination": 5.2, "bond_A": 1.889, "bader_charge_e": 2.51}, "Zr": {"coordination": 6.7, "bond_A": 2.144, "bader_charge_e": 2.69}, "O": {"coordination": 3.2, "bond_A": 2.098, "bader_charge_e": -1.33}}}, "r²SCAN": {"a_b_c_A": [5.211, 5.044, 5.083]}, "PBEsol": {"a_b_c_A": [5.19, 5.019, 5.055]}, "LDA": {"a_b_c_A": [5.15, 4.982, 5.014]}, "gap_eV": {"r²SCAN+rVV10": 3.74, "r²SCAN": 3.77, "PBEsol": 3.15, "LDA": 3.16, "HSE06": 4.87}}, "tetragonal (P4₂/nmc)": {"search": "PET-MAD relaxed 51 starts, of which 51 kept this phase, and r²SCAN+rVV10 refined 2.", "r²SCAN+rVV10": {"a_b_c_A": [5.21, 5.057, 5.043], "volume_per_cation_site_A3": 33.21, "by_element": {"Ge": {"coordination": 4.7, "bond_A": 1.845, "bader_charge_e": 2.51}, "Zr": {"coordination": 6.5, "bond_A": 2.141, "bader_charge_e": 2.69}, "O": {"coordination": 2.9, "bond_A": 2.075, "bader_charge_e": -1.34}}, "rms_shift_from_the_pure_phase_A": 0.23, "share_of_Hf_and_Zr_with_eight_bonds_of_those_that_vacancies_allow": 0.86}, "r²SCAN": {"a_b_c_A": [5.237, 5.067, 5.053]}, "PBEsol": {"a_b_c_A": [5.189, 5.048, 5.035]}, "LDA": {"a_b_c_A": [5.125, 5.012, 5.001]}, "gap_eV": {"r²SCAN+rVV10": 4.2, "r²SCAN": 4.23, "PBEsol": 3.56, "LDA": 3.56, "HSE06": 5.33}}, "non-polar orthorhombic (Pbcn)": {"search": "PET-MAD relaxed 27 starts, of which 0 kept this phase, and r²SCAN+rVV10 refined 2.", "not_found": "In r²SCAN+rVV10 it relaxed to a structure nearer to the tetragonal phase. It ended 0.23 Å rms from the pure tetragonal phase, with 0 atoms over 0.7 Å from its sites, and 10% of the way to the polar phase. That end lies at -6.3 meV per formula unit from the monoclinic phase."}}, "r²SCAN+rVV10_structure_of_the_polar_start's_end": {"cell_A": [[10.419, 0.0, 0.0], [0.0, 10.114, 0.0], [0.0, 0.0, 10.086]], "fractional_positions": {"Ge": "0.0215 0.9994 0.0274; 0.9736 0.2355 0.2672; 0.2432 0.0006 0.7654; 0.2565 0.5003 0.2753", "Zr": "0.0092 0.0086 0.5088; 0.9901 0.2512 0.7756; 0.0105 0.4781 0.0409; 0.0075 0.4993 0.5181; 0.9928 0.7492 0.2702; 0.0015 0.7564 0.7760; 0.2569 0.0041 0.2736; 0.2450 0.2370 0.0252; 0.2612 0.2626 0.5216; 0.2362 0.4940 0.7797; 0.2538 0.7460 0.0164; 0.2397 0.7546 0.5201; 0.4957 0.9968 0.0196; 0.4980 0.0036 0.5245; 0.5059 0.2511 0.2748; 0.5011 0.2594 0.7667; 0.4973 0.5030 0.0148; 0.5017 0.5081 0.5232; 0.4951 0.7488 0.2707; 0.4980 0.7523 0.7684; 0.7459 0.9928 0.2711; 0.7501 0.0035 0.7743; 0.7353 0.2546 0.0142; 0.7536 0.2499 0.5220; 0.7519 0.5000 0.2656; 0.7567 0.5107 0.7681; 0.7469 0.7527 0.0214; 0.7552 0.7532 0.5240", "O": "0.1658 0.0754 0.1160; 0.0979 0.1502 0.3781; 0.1606 0.1089 0.6502; 0.0759 0.1239 0.9063; 0.0872 0.3201 0.1519; 0.1769 0.4135 0.4043; 0.1053 0.3628 0.6419; 0.1422 0.3674 0.9031; 0.1558 0.5951 0.1665; 0.0905 0.6527 0.4183; 0.1496 0.6236 0.6592; 0.0995 0.6251 0.9153; 0.0833 0.8448 0.1099; 0.1413 0.8870 0.3767; 0.0897 0.8611 0.6186; 0.1647 0.8757 0.8633; 0.4014 0.1391 0.1349; 0.3534 0.1264 0.3911; 0.4097 0.1536 0.6264; 0.3317 0.1032 0.8778; 0.3376 0.3879 0.1671; 0.4179 0.3608 0.4169; 0.3557 0.3945 0.6564; 0.3933 0.3554 0.9139; 0.4043 0.6419 0.1226; 0.3444 0.6170 0.3727; 0.4002 0.6551 0.6192; 0.3526 0.6139 0.8811; 0.3460 0.8758 0.1536; 0.3933 0.8677 0.4086; 0.3423 0.9011 0.6598; 0.4072 0.8514 0.9162; 0.6550 0.1240 0.1451; 0.6035 0.1197 0.3957; 0.6529 0.1282 0.6470; 0.5864 0.1309 0.8983; 0.5946 0.3749 0.1399; 0.6635 0.3676 0.3865; 0.6068 0.3792 0.6399; 0.6441 0.3837 0.8892; 0.6495 0.6219 0.1410; 0.5990 0.6185 0.3880; 0.6477 0.6292 0.6432; 0.6009 0.6291 0.8922; 0.5946 0.8783 0.1495; 0.6447 0.8702 0.3992; 0.5984 0.8814 0.6502; 0.6516 0.8844 0.9016; 0.9196 0.0948 0.1439; 0.8524 0.1356 0.3763; 0.9050 0.1271 0.6322; 0.8312 0.1573 0.8720; 0.8490 0.3506 0.1516; 0.9244 0.3705 0.3838; 0.8544 0.3780 0.6421; 0.8975 0.3976 0.8948; 0.9016 0.6062 0.1443; 0.8484 0.6233 0.3937; 0.9028 0.6246 0.6432; 0.8465 0.6558 0.8804; 0.8362 0.8462 0.1715; 0.8948 0.8790 0.4072; 0.8476 0.8680 0.6661; 0.9131 0.9061 0.9166"}}, "run_times": ["one phase's search with PET-MAD, and its r²SCAN+rVV10 relaxations in our DFT code, 5 runs (96 atoms): 201 to 535 s each on 4 vCPUs (AMD EPYC).", "one phase's search with PET-MAD, and its r²SCAN+rVV10 relaxations in our DFT code, 5 runs (96 atoms): 369 to 1,016 s each on 8 vCPUs (AMD EPYC).", "tighter r²SCAN+rVV10 relaxations of the phases in our DFT code, 3 runs (96 atoms): 44 to 182 s each on 8 vCPUs (AMD EPYC, Intel Xeon).", "r²SCAN+rVV10 single points in our DFT code, with a search for lower electronic states and Bader charges (96 atoms): 1,665 s on 8 vCPUs (Intel Xeon).", "the phases, bands and saddle relaxed again in r²SCAN, in our DFT code, with steps from PET-MAD (96 atoms): 288 s on 8 vCPUs (Intel Xeon).", "tighter r²SCAN relaxations of the phases in our DFT code (96 atoms): 521 s on 8 vCPUs (Intel Xeon).", "r²SCAN single points in our DFT code, with a search for lower electronic states (96 atoms): 331 s on 8 vCPUs (Intel Xeon).", "the phases, bands and saddle relaxed again in PBEsol, in our DFT code, with steps from PET-MAD (96 atoms): 119 s on 8 vCPUs (AMD EPYC).", "tighter PBEsol relaxations of the phases in our DFT code (96 atoms): 137 s on 8 vCPUs (Intel Xeon).", "PBEsol single points in our DFT code, with a search for lower electronic states (96 atoms): 48 s on 8 vCPUs (Intel Xeon).", "the phases, bands and saddle relaxed again in LDA, in our DFT code, with steps from PET-MAD (96 atoms): 387 s on 8 vCPUs (Intel Xeon).", "tighter LDA relaxations of the phases in our DFT code (96 atoms): 118 s on 8 vCPUs (Intel Xeon).", "LDA single points in our DFT code, with a search for lower electronic states (96 atoms): 91 s on 8 vCPUs (Intel Xeon).", "HSE06 single points in our DFT code, with a search for lower electronic states (96 atoms): 523 s on 16 vCPUs (AMD EPYC)."]}